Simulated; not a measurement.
{"film": "amorphous In–Ga–Zn oxide (In:Ga:Zn = 2:1:3)", "defect": "an oxygen vacancy", "method": "Plane-wave PAW DFT in VASP 6.6.1, with the potentials In_d, Ga_d_GW, Zn, O and H, at 450 eV, in a periodic amorphous cell of about 72 metal atoms, made self-consistent at the one k-point (¼, ¼, ¼). Each run begins with a rough one in PBEsol, which in a charged cell gives a BRMIX warning, as it starts from neutral atoms. Every run is a single point at a structure that r²SCAN relaxed in our DFT code, in a cell that a learned potential had quenched. A defect's structure is a minimum from a search about one site. It needn't be the lowest there, nor its charge the stable one. The cell has one defect for about 100 O, and a uniform background cancels any charge. Its O are matched to the perfect film's by the least movement, which also names any vacant site, and a distance from the defect is from the nearest of that site and its H. r²SCAN and LAK are meta-GGAs, and HSE06 is a screened hybrid. A quadrupole coupling, as NMR sees it, is C_Q = eQV_zz/h, where V_zz is the largest principal value in size of the electric field gradient at the nucleus, with the atoms at rest and no spin. η is that tensor's asymmetry, from 0 to 1, and near 1 the sign of C_Q means little. Q is 2.85783 for ²H, −25.58 for ¹⁷O, 772 for ¹¹⁵In, 107 for ⁷¹Ga and 122 for ⁶⁷Zn, in mb (Pyykkö, Mol. Phys. 116, 1328, 2018), the last good to 8%. The cores are frozen, so their polarisation is left out. The atoms described are any H, any hydroxyl's O, the nearest metal to any H on metal and, where electrons are trapped, the nearby metal or pair of metals whose spheres gain most s electrons in r²SCAN. Beside an H, those must also match the metals that hold the electrons in our DFT code. If that leaves no O or no metal, the most changed one is added, which is that within 4 Å whose 1s level the defect moves most, up or down. In, Ga and Zn count as bonded to O within 2.65, 2.35 and 2.5 Å, and to H within 2.45, 2.2 and 2.25, and H to O within 1.3.", "film's_making": "The film is modelled by 7 cubic, periodic and stoichiometric cells of 162 atoms, with no surface and no hydrogen of their own. A learned potential cooled each from a melt, at 10 K/ps from 1,900 to 700 K, at no pressure. 3 more of this film's cells were dropped for beginning to crystallise. r²SCAN relaxed the cells to zero pressure, though a cube keeps a shear stress of about 1 GPa, and aged them: it put a vacancy (neutral, and +2) or a proton at each O, or a hydride beside each metal atom, relaxed, undid that and relaxed again, and kept any form that was over 0.04 eV lower with no O–O or metal–metal bond. A wider search can still find lower ones. A sputtered or ALD film isn't made so, and its structure may differ.", "known_errors": "Against PySCF's r²SCAN with all electrons in 11 small molecules, the gradients at In, Ga and Zn were on average 10 to 12% too small with the usual potentials, and 2 to 4% with semicore ones, which free the next s and p shells. With either they were about 4% too small at O, and 3% too large at H. In four cells of amorphous InGaZnO₄, semicore potentials raised In's by 10%, Ga's by 9% and Zn's by 4%. No value here is corrected for that. In five defects' cells with the usual potentials, a cutoff of 600 eV or four k-points moved an element's in r²SCAN by under 1% on average. No larger cell was tried, and no second code has repeated a film.", "lab_check": "Against seven measured couplings of Zn, Ga and O in crystalline oxides and hydroxides, r²SCAN's median miss was 20%, which misses our bar of 15%, LAK's 20% and HSE06's 18%. r²SCAN's were 20 to 26% too small at three Ga, 43% at the one Zn, and up to 17% too large at three O. With semicore potentials, which we tried afterwards, its median miss was 18%. We found none at In or H, or in a film.", "series": "Quadrupole couplings: oxygen vacancies in amorphous In–Ga–Zn oxide (In:Ga:Zn = 2:1:3)", "cell": {"name": "cell 4, site 155", "atoms_with_no_defect": "In24 Ga12 Zn36 O90", "side_Å": 12.63, "film's_density_g/cm³": 6.06}, "charge": "0", "metals_about_the_vacant_site_in_the_perfect_film": "In2Zn", "atoms_within_4_Å_of_the_defect_or_described_below,_by_their_numbers_in_this_cell,_xyz_in_Å": "the vacant site: 0.00 0.00 0.00; In 19: -0.42 -0.19 1.97; Zn 40: -1.43 1.42 -1.11; In 1: 2.10 -0.65 -1.31; Zn 67: 1.04 2.32 0.69; O 121: 2.53 1.04 0.02; O 104: 0.06 2.60 -0.99; O 98: -1.43 -2.55 -0.44; In 11: -2.81 -0.95 -0.17; O 159: -2.75 1.08 0.37; O 139: 0.60 -1.91 -2.25; Zn 48: -0.39 -0.36 -2.98; O 97: 1.27 0.71 -2.69; O 96: -2.14 -0.12 -2.24; O 125: -0.05 2.12 2.33; O 72: 1.79 -0.62 2.70; O 116: 2.92 -1.61 0.40; Ga 24: 3.06 -0.07 1.44; O 82: -0.30 -2.58 2.32; Ga 34: 0.05 -3.38 -1.24; Ga 25: 1.13 2.64 -2.57; O 140: -2.10 -0.01 3.26; In 7: 1.83 -2.87 1.96", "about_this_form": ["In r²SCAN this form's highest filled level lies over the conduction edge or within 0.3 eV of it, so in a larger cell the band may take its electrons."], "nuclei": [{"nucleus": "¹⁷O of atom 104", "is": "the most changed O within 4 Å", "neighbours_(and_how_many_O_each_metal_has)": "Zn at 1.91 Å (4 O), Ga at 1.91 Å (4 O), Zn at 1.96 Å (4 O), In at 2.26 Å (6 O)", "from_the_defect_Å": 2.78, "in_the_perfect_film": "Ga at 1.89 Å (4 O), Zn at 1.95 Å (5 O), Zn at 1.96 Å (4 O), In at 2.18 Å (6 O)", "moved_from_there_Å": 0.16, "in_the_perfect_film_in_r²SCAN": {"C_Q_MHz": -2.78, "η": 0.17}, "C_Q_MHz": {"r²SCAN": -2.21, "LAK": -2.17, "HSE06": -2.23}, "η": {"r²SCAN": 0.6, "LAK": 0.61, "HSE06": 0.54}}, {"nucleus": "¹¹⁵In of atom 19", "is": "a metal with a share of the trapped electrons", "neighbours": "O at 2.13, 2.36, 2.37 and 2.41 Å; nearest metal Zn at 3.17 Å", "from_the_defect_Å": 2.02, "in_the_perfect_film": "O at 2.06, 2.10, 2.19, 2.28 and 2.30 Å; nearest metal Zn at 3.19 Å", "moved_from_there_Å": 0.17, "s_electrons_gained_in_r²SCAN": 0.19, "in_the_perfect_film_in_r²SCAN": {"C_Q_MHz": -259, "η": 0.35}, "C_Q_MHz": {"r²SCAN": -233, "LAK": -237, "HSE06": -254}, "η": {"r²SCAN": 0.33, "LAK": 0.25, "HSE06": 0.29}}], "other_atoms_within_4_Å": {"columns": "the atom (and its neighbours), its distance from the defect in Å, C_Q in MHz in the perfect film in r²SCAN, the same here in r²SCAN, LAK and HSE06, and η here in r²SCAN", "rows": ["Zn 40 (4 O, was 5 O) 2.31 27.2 -21.1 -21.3 -22.0 0.23", "In 1 (5 O, was 6 O) 2.56 -131 270 266 284 0.62", "Zn 67 (4 O) 2.63 13.0 16.9 17.2 17.2 0.08", "O 121 (InGaZn2) 2.73 -2.34 -2.20 -2.15 -2.25 0.40", "O 98 (In2Ga) 2.96 5.19 4.96 4.66 5.27 0.94", "In 11 (5 O) 2.97 159 -141 -139 -150 0.82", "O 159 (In2Zn2) 2.98 3.11 3.43 3.24 3.56 0.11", "O 139 (In2GaZn) 3.01 2.65 2.40 2.33 2.45 0.45", "Zn 48 (4 O) 3.03 20.0 19.4 19.7 19.7 0.40", "O 97 (In2GaZn) 3.06 2.06 2.30 2.13 2.42 0.64", "O 96 (InZn4) 3.10 1.11 -1.73 -1.63 -1.76 0.10", "O 125 (In3Zn) 3.15 2.54 2.91 2.81 3.06 0.61", "O 72 (In3Ga) 3.30 3.41 -2.91 -2.85 -3.04 0.89", "O 116 (In2GaZn) 3.36 2.64 -2.71 -2.58 -2.81 0.89", "Ga 24 (4 O) 3.38 18.2 18.8 18.8 19.5 0.59", "O 82 (In3Ga) 3.48 2.11 2.07 1.96 2.18 0.85", "Ga 34 (5 O) 3.60 -12.0 -12.4 -12.3 -12.7 0.42", "Ga 25 (4 O) 3.85 17.8 17.7 17.9 18.3 0.87", "O 140 (InZn2) 3.88 -3.48 -2.31 -2.08 -2.30 0.91", "In 7 (6 O) 3.93 212 218 217 228 0.10"]}, "run_times": ["r²SCAN ground state, with core levels and field gradients, in VASP, 2 runs (161 to 162 atoms): 672 to 693 s each on 16 vCPUs (AMD EPYC, Intel Xeon).", "LAK ground state, with core levels and field gradients, in VASP (161 atoms): 638 s on 16 vCPUs (AMD EPYC).", "HSE06 ground state, with core levels and field gradients, in VASP (161 atoms): 2,566 s on 16 vCPUs (AMD EPYC)."]}